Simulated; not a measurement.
{"film": "amorphous Hf₂Si₂O₅N₂", "guest": "Pd", "method": "Plane-wave PAW DFT in our DFT code, at Γ, in fixed periodic cells with one added atom of the guest. Many starts were proposed by a learned potential, and r²SCAN found every structure here, with a cutoff of 330 eV, coarse grids and a held total spin. Energies are single points at those structures, with a free spin and the program's search for lower electronic states, in r²SCAN, r²SCAN+rVV10 and PBEsol at 570 eV, and in HSE06 and DD-PBE0 at 510 eV. (The cutoffs are smooth, and the program's warnings quote their upper ends, 10% higher.) Another method may prefer another site, spin or path than r²SCAN's. DD-PBE0 is PBE0 with 1/ε∞ of exact exchange, here 0.27. A full shell with a wide gap was tested for a magnetic state only in r²SCAN. There is no spin–orbit coupling, and no thermal or zero-point term. A cell's highest filled and lowest empty Kohn–Sham levels are given where they lie at the guest, shifted for its images, which can put them outside the gap.", "cells": "The film is modelled by 6 periodic cells, with no surface, which were chosen from 12 for a low energy, a wide gap and few dangling bonds. First the learned potential PET-MAD-S 1.6 quenched them from the melt at a median rate of about 70 K/ps, with springs to keep hot anions from pairing. r²SCAN, in an earlier build of our DFT code, then aged each by keeping whichever of over 100 local disturbances lowered it, and r²SCAN+rVV10 relaxed it to zero stress. This record uses 2 of them.", "check_against_measurements": "We found no measured energy of solution or charge level to check these against. Ten ions' bonds in silica, two silicate glasses and As₂Se₃ were a mean of 3.7% from those in X-ray absorption, and mostly too long, which missed our mark of 3%. The measured ions have compensating charges nearby, which these lack, and six are in a glass of another composition.", "known_errors": "Cells scatter by a median 0.14 eV, and in 10 trials another seed's first search moved the stablest energy by a mean of 0.15 eV (each about 6% of a typical one), and at worst by 0.65 eV. In cells four times as large, 9 energies at charge +1 moved by a mean of 0.02 eV (about 1%), 16 at +2 by 0.10 eV (2%), and 10 at higher charges by 0.25 eV (5%), and at worst by 0.53 eV. About a tenth of charged sites have a potential that is centred away from the guest, and can be further off. VASP's r²SCAN, at the same structures, differed from 21 energies of solution by a mean of 0.04 eV (1.5%). A search twice as hard found a site over 0.1 eV lower for 16 of 81 charges, and ended that much higher for 3. Real films have rarer and deeper sites, and other defects, than a few small cells do, and their density may differ.", "film_alone": {"atoms_in_a_cell": {"Hf": 20, "N": 20, "O": 50, "Si": 20}, "density_g_per_cm3": 6.31, "r²SCAN_permittivity_at_Γ_as_a_median_of_three_cells": {"static": 11.9, "optical": 3.76}, "gap_at_Γ_eV": {"r²SCAN": 3.48, "r²SCAN+rVV10": 3.44, "PBEsol": 3.03, "HSE06": 4.38, "DD-PBE0": 5.3}}, "definitions": "An energy of solution is that of moving one atom from its own crystal (fcc Pd, relaxed in each semilocal method on a dense mesh), or from the vacuum, to the lowest site found in a cell. Any electrons go to or from the middle of that method's gap. A real contact sets another Fermi level, and each eV higher adds the charge × 1 eV, so a negative energy needn't mean that the metal dissolves. A charge is the whole cell's, and needn't be the guest's oxidation state. Its images are corrected by Kumagai and Oba's scheme. Charges from −1 to +2 were tried. A learned potential relaxed over 100 starts in a cell, in its voids and its bonds, and at each charge r²SCAN relaxed the lowest few and some others. In cell 1 r²SCAN also started from low sites found there for Pt. The guest replaces no atom, so a slow reaction with the film could end lower. A charge has values only if r²SCAN leaves no loose electron, hole or spin in the film in at least half of the cells, though the film's own bonds may take up or give a pair of electrons. A level under 0 or over the gap lies in a band. Two of the film's atoms count as bonded up to 0.33 Å over their covalent radii's sum, unless both are Si, Ge, B or P and they share two or more N, O or C neighbours. A bond is listed as broken or made only if their distance also changes by over 0.5 Å, and a metal's contacts with metals, Si or Ge aren't listed.", "stablest_charge_at_mid-gap": {"r²SCAN": "0", "r²SCAN+rVV10": "0", "PBEsol": "0", "HSE06": "0", "DD-PBE0": "0"}, "its_mean_energy_of_solution_eV": {"from_its_crystal": {"r²SCAN": 1.16, "r²SCAN+rVV10": 1.04, "PBEsol": 1.19}, "from_the_free_atom": {"r²SCAN": -2.94, "r²SCAN+rVV10": -3.4, "PBEsol": -3.26, "HSE06": -1.97, "DD-PBE0": -1.97}}, "references'_moments_μB": {"an_atom_of_its_crystal": {"r²SCAN": 0.4, "r²SCAN+rVV10": 0.4, "PBEsol": 0.2}}, "mean_charge_levels_over_the_valence_edge_eV": {"r²SCAN": {"+2/+1": 0.76, "+1/0": 1.06, "0/−1": 2.83}, "r²SCAN+rVV10": {"+2/+1": 0.74, "+1/0": 1.07, "0/−1": 2.8}, "PBEsol": {"+2/0": 0.8, "0/−1": 2.58}, "HSE06": {"+2/+1": 1.36, "+1/0": 1.7, "0/−1": 3.49}, "DD-PBE0": {"+2/+1": 1.8, "+1/0": 2.2, "0/−1": 3.99}}, "methods_agree_on": {"the_stablest_charge": true, "the_sign_from_its_crystal": true, "the_sign_from_the_free_atom": true}, "by_charge": {"−1": {"mean_from_its_crystal_eV": {"r²SCAN": 2.24, "r²SCAN+rVV10": 2.12, "PBEsol": 2.25}, "mean_from_the_free_atom_eV": {"r²SCAN": -1.85, "r²SCAN+rVV10": -2.32, "PBEsol": -2.19, "HSE06": -0.67, "DD-PBE0": -0.63}, "r²SCAN_lowest_sites": {"cell 1": {"from_its_crystal_eV": 2.5, "charge_correction_in_that_eV": 0.22, "film's_bonds_changed": {"broken": {"Hf–N": 2, "Hf–O": 1, "Si–N": 1, "Si–O": 2}, "made": {"Hf–O": 2, "Hf–N": 1, "Si–N": 1, "Si–O": 1}}, "neighbours_Å": "N 2.04, O 2.07, Si 2.22", "guest's_Bader_charge_e": -0.1, "cell's_moment_μB": 1.0, "atoms_within_3.6_Å_of_the_guest_xyz": "N -0.96 -1.35 -1.19; O 1.37 1.08 1.11; Si 0.04 -1.30 1.80; O 2.22 -1.56 0.16; Si -0.28 -1.18 -2.68; O -1.43 -0.89 2.53; O -1.19 2.84 0.49; O -0.32 0.40 -3.09; Hf 0.42 2.70 1.59; Hf 3.10 -0.02 1.07; N 1.34 -0.83 2.91; N -0.14 -2.93 1.74"}, "cell 2": {"from_its_crystal_eV": 1.98, "charge_correction_in_that_eV": 0.18, "film's_bonds_changed": "none", "neighbours_Å": "O 2.33, N 2.35, N 2.40, Hf 2.56, Hf 2.82, Hf 2.88", "guest's_Bader_charge_e": -0.48, "cell's_moment_μB": 1.0, "guest's_Hirshfeld_moment_μB": 0.27, "highest_filled_level": {"over_the_film's_valence_edge_eV": 1.82, "share_on_the_guest": 0.34}, "lowest_empty_level": {"over_the_film's_valence_edge_eV": 2.71, "share_on_the_guest": 0.33}, "atoms_within_3.6_Å_of_the_guest_xyz": "O -1.74 -1.44 0.60; N -1.01 0.47 -2.07; N 1.73 -1.24 -1.11; Hf 0.32 2.07 -1.48; Hf 2.79 0.40 0.22; Hf -1.84 0.11 2.21; Si 1.91 -2.31 0.26; Hf 0.30 -1.01 -2.90; O 0.38 -3.02 0.51; O 2.07 2.37 -0.14; Si -1.00 -2.70 1.37; Hf -2.57 -1.24 -1.45; N 2.56 -1.30 1.44; N -0.69 3.19 -0.06; O 0.63 2.24 2.35; O -0.95 -2.37 -2.11; O -0.82 -1.96 2.81; O -3.38 0.70 0.89; Si -0.58 3.11 1.65"}}}, "0": {"mean_from_its_crystal_eV": {"r²SCAN": 1.16, "r²SCAN+rVV10": 1.04, "PBEsol": 1.19}, "mean_from_the_free_atom_eV": {"r²SCAN": -2.94, "r²SCAN+rVV10": -3.4, "PBEsol": -3.26, "HSE06": -1.97, "DD-PBE0": -1.97}, "r²SCAN_lowest_sites": {"cell 1": {"from_its_crystal_eV": 0.97, "film's_bonds_changed": {"broken": {"Hf–N": 2, "Hf–O": 1, "Si–N": 1, "Si–O": 2}, "made": {"Hf–O": 3, "Hf–N": 1, "Si–N": 1, "Si–O": 1}}, "neighbours_Å": "N 2.04, O 2.08, Si 2.22", "guest's_Bader_charge_e": -0.09, "cell's_moment_μB": 0, "highest_filled_level": {"over_the_film's_valence_edge_eV": 1.06, "share_on_the_guest": 0.69}, "atoms_within_3.6_Å_of_the_guest_xyz": "N -0.97 -1.36 -1.18; O 1.39 1.07 1.11; Si 0.04 -1.29 1.80; O 2.22 -1.56 0.15; Si -0.27 -1.19 -2.68; O -1.41 -0.88 2.56; O -1.15 2.83 0.48; O -0.31 0.38 -3.10; Hf 0.46 2.69 1.61; Hf 3.11 -0.04 1.08; N 1.36 -0.85 2.91; N -0.19 -2.93 1.73"}, "cell 2": {"from_its_crystal_eV": 1.34, "film's_bonds_changed": {"broken": {"Hf–O": 1, "Si–O": 1}, "made": {"Hf–O": 2, "Si–O": 1}}, "neighbours_Å": "N 2.03, O 2.22, O 2.59, Hf 2.94", "guest's_Bader_charge_e": -0.01, "cell's_moment_μB": 0, "highest_filled_level": {"over_the_film's_valence_edge_eV": 0.94, "share_on_the_guest": 0.62}}}}, "+1": {"mean_from_its_crystal_eV": {"r²SCAN": 1.84, "r²SCAN+rVV10": 1.69, "PBEsol": 1.95}, "mean_from_the_free_atom_eV": {"r²SCAN": -2.26, "r²SCAN+rVV10": -2.75, "PBEsol": -2.49, "HSE06": -1.48, "DD-PBE0": -1.52}, "r²SCAN_lowest_sites": {"cell 1": {"from_its_crystal_eV": 1.85, "charge_correction_in_that_eV": 0.12, "film's_bonds_changed": "none", "neighbours_Å": "O 2.12, O 2.14, N 2.28, Hf 2.98", "guest's_Bader_charge_e": 0.48, "cell's_moment_μB": 1.0, "guest's_Hirshfeld_moment_μB": 0.68, "highest_filled_level": {"over_the_film's_valence_edge_eV": 0.21, "share_on_the_guest": 0.47}, "lowest_empty_level": {"over_the_film's_valence_edge_eV": 1.69, "share_on_the_guest": 0.63}, "atoms_within_3.6_Å_of_the_guest_xyz": "O -0.22 1.86 -1.01; O 0.06 -1.70 1.29; N -1.53 -1.54 -0.69; O 2.60 0.64 -1.11; O 0.07 0.69 2.88; Hf -0.05 -2.96 -0.35; Hf 2.00 -1.00 -1.97; Si -2.89 -0.82 0.07; O 1.89 -2.32 -0.44; Si -1.37 -1.44 -2.39; Si -0.75 3.03 -0.01; O -2.59 -0.48 1.70; N 2.53 0.22 1.85; O -3.00 0.60 -0.72; Hf 2.22 -1.83 1.60; O -0.82 2.81 1.59; O 0.13 -2.31 -2.40; N -1.29 0.12 -3.08; Hf -0.87 -0.96 3.23; Si 1.63 1.14 2.89"}, "cell 2": {"from_its_crystal_eV": 1.83, "charge_correction_in_that_eV": 0.14, "film's_bonds_changed": {"broken": {"Si–O": 1}, "made": {"Hf–O": 2, "Si–O": 1}}, "neighbours_Å": "N 2.12, O 2.17, O 2.24, O 2.48", "guest's_Bader_charge_e": 0.47, "cell's_moment_μB": 1.0, "guest's_Hirshfeld_moment_μB": 0.67, "highest_filled_level": {"over_the_film's_valence_edge_eV": 0.16, "share_on_the_guest": 0.48}, "lowest_empty_level": {"over_the_film's_valence_edge_eV": 1.54, "share_on_the_guest": 0.62}}}}, "+2": {"mean_from_its_crystal_eV": {"r²SCAN": 2.82, "r²SCAN+rVV10": 2.66, "PBEsol": 2.62}, "mean_from_the_free_atom_eV": {"r²SCAN+rVV10": -1.78, "PBEsol": -1.83, "HSE06": -0.65, "DD-PBE0": -0.67}, "r²SCAN_lowest_sites": {"cell 1": {"charge_correction_in_that_eV": 0.53, "film's_bonds_changed": {"broken": {"Hf–O": 1}}, "neighbours_Å": "O 2.02, N 2.05, O 2.08, O 2.19", "guest's_Bader_charge_e": 0.83, "cell's_moment_μB": 0, "lowest_empty_level": {"over_the_film's_valence_edge_eV": 1.01, "share_on_the_guest": 0.5}, "atoms_within_3.6_Å_of_the_guest_xyz": "O -0.51 -1.03 -1.67; N 1.67 0.50 -1.07; O 0.37 0.83 1.87; O -1.70 -0.89 1.05; Hf -0.03 -2.71 -0.61; O -2.54 1.22 -0.81; Hf -1.09 -0.34 2.93; O 1.92 -2.39 -0.96; Si 1.67 1.85 2.04; O -0.47 2.56 -1.95; Si 3.11 1.12 -0.33; N 2.93 1.01 1.33; O 0.85 -2.99 1.34; Hf 1.88 -1.08 -2.61; Si -2.75 -2.07 0.50; Hf 1.41 2.07 -2.48"}, "cell 2": {"from_its_crystal_eV": 2.56, "charge_correction_in_that_eV": 0.45, "film's_bonds_changed": {"broken": {"Hf–O": 4, "Si–N": 1}, "made": {"Hf–O": 1, "Si–O": 1}}, "neighbours_Å": "N 2.10, N 2.11, O 2.11, N 2.21", "guest's_Bader_charge_e": 0.68, "cell's_moment_μB": 0, "highest_filled_level": {"over_the_film's_valence_edge_eV": -0.35, "share_on_the_guest": 0.2}, "lowest_empty_level": {"over_the_film's_valence_edge_eV": 1.6, "share_on_the_guest": 0.48}}}}}, "doubts": ["Some of these results are doubtful; see the notes after them."], "notes_on_the_results": {"doubts": ["At charge −1 in cell 1, in r²SCAN, r²SCAN+rVV10, PBEsol, HSE06 and DD-PBE0, an electron lies in the film, away from the guest."]}, "run_times": ["the guest's starting places, by geometry alone, 2 runs: 10 to 20 s each on 4 vCPUs (AMD EPYC 9755).", "relaxations with a learned potential, and not DFT, 16 runs (111 atoms): 3 to 29 s each on one shared H100.", "relaxations at each charge, in r²SCAN at the searches' cutoff, in our DFT code, 2 runs (111 atoms): 156 to 178 s each on one H100.", "relaxations at each charge, in r²SCAN at the searches' cutoff, in our DFT code, 4 runs (111 atoms): 166 to 316 s each on 4 vCPUs (AMD EPYC 9755).", "relaxations of the film with the guest taken out, in r²SCAN at the searches' cutoff, in our DFT code, 4 runs (110 atoms): 307 to 693 s each on 4 vCPUs (AMD EPYC 9755).", "single points in r²SCAN, with the search for lower states, in our DFT code, 4 runs (110 atoms): 90 to 208 s each on 8 vCPUs (AMD EPYC 9755).", "single points in r²SCAN, then r²SCAN+rVV10, then PBEsol, with the search for lower states, in our DFT code, 10 runs (110 to 111 atoms): 100 to 584 s each on 8 vCPUs (AMD EPYC, AMD EPYC 9755).", "single points in HSE06, then DD-PBE0, with the search for lower states, in our DFT code, 2 runs (110 atoms): 17 to 23 s each on one H200.", "single points in HSE06, then DD-PBE0, with the search for lower states, in our DFT code, 8 runs (111 atoms): 29 to 50 s each on one H100.", "the free atom in r²SCAN, in our DFT code (1 atoms): 465 s on 8 vCPUs (AMD EPYC).", "the free atom in r²SCAN+rVV10, in our DFT code (1 atoms): 400 s on 8 vCPUs (AMD EPYC).", "the free atom in PBEsol, in our DFT code (1 atoms): 123 s on 8 vCPUs (AMD EPYC).", "the free atom in HSE06, in our DFT code (1 atoms): 120 s on 8 vCPUs (AMD EPYC).", "the free atom in DD-PBE0, in our DFT code (1 atoms): 141 s on 8 vCPUs (AMD EPYC 9755).", "the guest's own crystal, relaxed in r²SCAN, in our DFT code (1 atoms): 10 s on 8 vCPUs (AMD EPYC).", "the guest's own crystal, relaxed in r²SCAN+rVV10, in our DFT code (1 atoms): 13 s on 8 vCPUs (AMD EPYC).", "the guest's own crystal, relaxed in PBEsol, in our DFT code (1 atoms): 11 s on 8 vCPUs (AMD EPYC)."]}